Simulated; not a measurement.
{"formula": "LiCuZrSe3", "space_group": "P2_1/m", "property": "spin–orbit splittings at the band edges", "method": {"name": "r²SCAN with spin–orbit coupling", "program": "dft", "known_error": "In our tests on 11 semiconductors with no atom heavier than tellurium, r²SCAN's split-off energies were typically 5% under the measured ones (in Carrier and Wei, arXiv:cond-mat/0403409), while its gaps are usually too narrow, and its spin splittings have had only one test against measurement (Sakano et al., arXiv:1205.3005)."}, "notes": ["The bands, and so the gap, were made self-consistent with spin–orbit coupling, with no atom moved.", "The crystal has an inversion, which with time reversal keeps every level twofold, so no band's spins are split.", "Coordinates of k are in the reciprocal axes of the conventional cell.", "The remaining notes are on the crystal's structure and ground state.", "r²SCAN puts Cu's and Ag's filled d levels too high, so such a compound's gap is typically 0.6 to 1.1 eV too narrow, and can close."], "structure": {"cell": {"a": 7.521, "b": 3.791, "c": 9.123, "beta": 104.25}, "sites": [["Li", "2e", 0.2352, 0.25, 0.2888], ["Cu", "2e", 0.0844, 0.25, 0.5898], ["Zr", "2e", 0.6865, 0.25, 0.177], ["Se", "2e", 0.0746, 0.25, 0.8498], ["Se", "2e", 0.5815, 0.25, 0.855], ["Se", "2e", 0.7391, 0.25, 0.4738]], "relaxed_in": "r²SCAN", "starting_structure": "a calculated one from the Alexandria database"}, "values": {"r²SCAN_gap_without_the_coupling_eV": 0.3, "r²SCAN_gap_with_the_coupling_eV": 0.29, "valence_top_at": "Γ", "conduction_bottom_at": "zone-boundary point k = (0, 0, 0.5)", "valence_spin_splitting_meV": 0, "valence_spin_splitting_coefficient_α_eV_Å": 0, "conduction_spin_splitting_meV": 0, "conduction_spin_splitting_coefficient_α_eV_Å": 0}, "ground_state": {"method": "r²SCAN", "program": "dft", "energy_above_hull_meV_per_atom": 6, "magnetic_order": "none"}, "notes_on_the_results": {"notes": ["Without the coupling, neither edge is a threefold level that lies clear of the other bands, so no split-off energy is given."]}, "run_times": {"this_property": ["r²SCAN+SOC single point with band energies (12 atoms, 60 k-points, with a search for the band edges over many further k-points): 22 s on 16 vCPUs (Intel Xeon)."]}}